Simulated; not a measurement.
{"formula": "ScMgAu2Si2", "space_group": "P-6m2", "property": "surface energy and work function", "of": {"face": "(0 0 0 1)", "terminations": ["Au, with Si at 0.59 Å beneath it as cut", "Mg, with Au at 1.50 Å beneath it as cut"]}, "method": {"name": "r²SCAN on a slab", "program": "dft", "known_error": "In our r²SCAN tests, work functions were 0.2 eV too low on average and up to 0.7 (37 faces of 16 crystals), and five elements' mean surface energies within 21% of measurement; compounds' are untested."}, "notes": ["The surface stress is rough: in our test on one face of a metal, it went from 0.8 to 1.9 N/m with the mesh and the thickness.", "The cut breaks 19.7 Mg–Au (2.84 Å), 19.7 Mg–Si (3.19 Å), 6.6 Au–Au (2.99 Å) and 6.6 Sc–Mg (3.45 Å) bonds per nm², for the two new faces together.", "The slab's two sides differ, so its energy and stress are their means, and any pair of numbers is in the order of the terminations.", "The slab is bare and stoichiometric. A learned potential (PET-OMat) chose its cut and starting positions, from which r²SCAN relaxed it, with its middle held. A reconstruction may have been missed, and no other thickness was tried.", "The values leave out spin–orbit coupling."], "values": {"mean_surface_energy_J_per_m2": 1.01, "work_function_eV": [4.72, 3.24], "mean_tensile_surface_stress_averaged_over_directions_N_per_m": -1.1, "outer_atoms_move_out_from_slab_middle_A": [{"Au": -0.35}, {"Mg": -0.17}]}, "structure": {"cell": {"a": 4.189, "c": 6.906}, "sites": [["Sc", "1a", 0, 0, 0], ["Mg", "1b", 0, 0, 0.5], ["Au", "2h", "1/3", "2/3", 0.2832], ["Si", "2i", "2/3", "1/3", 0.1978]], "relaxed_in": "r²SCAN", "starting_structure": "a calculated one, made by putting other elements into a structure from the Materials Project or the Crystallography Open Database and relaxing it with the learned potential PET-OMat", "slab": {"atoms": 12, "thickness_A": 13.8, "surface_cell": {"a": 4.19, "b": 4.19, "gamma": 120.0}}}, "ground_state": {"method": "r²SCAN", "program": "dft", "energy_above_hull_meV_per_atom": 0, "magnetic_order": "none"}, "notes_on_the_results": {"notes": ["Another cut of this face gives 1.15 J/m²."]}, "run_times": {"this_property": ["The learned potential PET-OMat, first guess at the structure, which DFT may not use (6 atoms): 8 s on 4 vCPUs (Intel Xeon).", "The learned potential PET-OMat, screening and relaxations of candidate slabs, 3 runs (at most 112 atoms): from 60 s (1 face) to 2.5 min (12 faces) on 16 vCPUs, summing to 4.5 min.", "r²SCAN relaxation in a fixed cell, 6 runs (cell with vacuum): from 14 s (12 atoms, 81 k-points, 5 steps) to 2.8 min (60 atoms, 25 k-points, 7 steps) on 16 vCPUs, summing to 6.7 min.", "r²SCAN single point, 4 runs: from 12 s (6 atoms, 1,690 k-points) to 69 s (6 atoms, 1,911 k-points) on 4 vCPUs (AMD EPYC), summing to 2.4 min.", "r²SCAN single point, 7 runs: from 19 s (12 atoms, 1,040 k-points) to 4.5 min (60 atoms, 49 k-points, cell with vacuum) on 16 vCPUs, summing to 10 min.", "Together these used 5.9 vCPU-hours.", "These runs were for 6 cuts of its faces together."]}}